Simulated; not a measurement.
{"formula": "ZnTiF6", "space_group": "R-3", "property": "Seebeck coefficient against doping and temperature", "of": {"carriers": "electrons"}, "method": {"name": "Boltzmann equation at a constant relaxation time, on HSE06's bands with spin–orbit coupling, as our own script fitted them to its levels and r²SCAN's", "program": "Our DFT code and BoltzTraP2 26.3.1", "known_error": "In our only tests with gaps over 1 eV in r²SCAN, on three oxides and TiCoSb, whose gaps reach 2.2 eV, it fell short of all 14 measured coefficients, typically by a third."}, "notes": ["BoltzTraP2 interpolated the bands from 194 k-points that symmetry leaves distinct, and misses further points near the edges by about 1 meV.", "Each mass is that of one parabolic band with as many electrons and the same conductivity or Seebeck coefficient.", "The values without an axis are for grains of all orientations side by side.", "While one sign of carrier conducts, the coefficient depends on how the relaxation time changes with energy, and not on its length. The second set of values has scattering in proportion to the density of states, which in doped crystals missed measurements by more, nearly always falling short, and sometimes had the wrong sign.", "Doping only moves the Fermi level in the static crystal's bands, which is crude at 10²¹ per cm³. Phonon drag and polarons are left out, and whether the crystal can be so doped or so heated isn't calculated.", "The remaining notes are on the crystal's structure and ground state.", "The gap of a halide in r²SCAN is typically 25 to 35% too narrow, by our tests."], "caution": "Some of these results are doubtful; see the notes after them.", "structure": {"cell": {"a": 5.147, "c": 13.513}, "sites": [["Zn", "3a", 0, 0, 0], ["Ti", "3b", 0, 0, 0.5], ["F", "18f", 0.0135, 0.4004, 0.2468]], "relaxed_in": "r²SCAN", "starting_structure": "a calculated one from the Materials Project"}, "values": {"net_doping_per_cm3": [1e+18, 1e+19, 1e+20, 1e+21], "seebeck_coefficient_microvolt_per_K": {"300 K": [-845, -646, -448, -250], "600 K": [-893, -694, -496, -297], "900 K": [-912, -714, -516, -316]}, "seebeck_coefficient_with_scattering_by_density_of_states_microvolt_per_K": {"300 K": [-791, -593, -395, -202], "600 K": [-867, -668, -470, -272], "900 K": [-896, -698, -499, -300]}, "seebeck_coefficient_by_axis_microvolt_per_K": {"a": {"300 K": [-847, -648, -450, -252], "600 K": [-889, -690, -492, -292], "900 K": [-907, -709, -510, -311]}, "c": {"300 K": [-834, -636, -438, -243], "600 K": [-914, -716, -517, -320], "900 K": [-936, -738, -539, -340]}}, "conductivity_over_relaxation_time_1e18_per_ohm_m_s": {"300 K": [0.0014, 0.014, 0.14, 1.3], "600 K": [0.00064, 0.0064, 0.064, 0.62], "900 K": [0.0004, 0.004, 0.04, 0.38]}, "conductivity_over_relaxation_time_by_axis_1e18_per_ohm_m_s": {"a": {"300 K": [0.0017, 0.017, 0.17, 1.6], "600 K": [0.0008, 0.008, 0.08, 0.77], "900 K": [0.00049, 0.0049, 0.048, 0.47]}, "c": {"300 K": [0.00064, 0.0063, 0.063, 0.57], "600 K": [0.00032, 0.0032, 0.031, 0.3], "900 K": [0.00022, 0.0022, 0.022, 0.21]}}, "fermi_level_above_the_conduction_band_bottom_eV": {"300 K": [-0.21, -0.15, -0.09, -0.03], "600 K": [-0.47, -0.35, -0.23, -0.11], "900 K": [-0.75, -0.57, -0.39, -0.21]}, "conductivity_mass_in_electron_masses": {"300 K": [20, 20, 21, 22], "600 K": [44, 44, 44, 46], "900 K": [71, 71, 71, 73]}, "seebeck_mass_in_electron_masses": {"300 K": [15, 15, 15, 15], "600 K": [11, 11, 11, 11], "900 K": [8.5, 8.5, 8.5, 8.3]}, "highest_power_factor_over_relaxation_time_1e10_W_per_m_K2_s": {"300 K": 8.0, "600 K": 5.4, "900 K": 3.8}, "doping_at_that_power_factor_per_cm3": {"300 K": 1e+21, "600 K": 1e+21, "900 K": 1e+21}, "seebeck_coefficient_at_that_power_factor_microvolt_per_K": {"300 K": -250, "600 K": -297, "900 K": -316}, "gap_of_these_bands_eV": 6.54}, "ground_state": {"method": "r²SCAN", "program": "our DFT code", "energy_above_hull_meV_per_atom": 0, "magnetic_order": "none"}, "notes_on_the_results": {"notes": ["The electrons are so heavy that they may hop rather than move in bands, which the calculation assumes.", "The bands are r²SCAN's, corrected by a fit to HSE06's own levels at 55 k-points. Near the edges the fit misses a point that is left out of it by about 3 meV, on average.", "The bands have a gap of 6.54 eV, against a gap of 4.63 eV in r²SCAN with spin–orbit coupling.", "Within 0.3 eV of their bottom, the conduction bands have minima at the zone-boundary point k = (0, 0.5, 1) (3 valleys), at the zone-boundary point k = (0.5, 0, 0.5) (one valley, 0.09 eV higher) and at a point near k = (0.18, 0.19, 0.1) (one valley, 0.14 eV higher). Here k is in the reciprocal axes of the conventional cell. Valleys with a barrier of under 15 meV between them count as one.", "The highest power factor is sought among the dopings of 10¹⁷ to 10²¹ per cm³ that give the coefficient the carriers' own sign, and leave the Fermi level within 0.5 eV of the gap. At 300, 600 and 900 K it is still rising at one of those limits.", "The remaining notes are on the crystal's structure and ground state.", "An estimate puts this formula's other structure higher. It rests on a stored DFT result in ABINIT's r²SCAN, shifted by a fit to the scale of our DFT code's r²SCAN. Only the shift depends on a structure that a learned potential relaxed."]}, "run_times": {"this_property": ["Our DFT code, r²SCAN+SOC single point with band energies, 2 runs (8 atoms, 98 k-points): 4 s (bands at 60 k-points) and 22 s (bands at 200 k-points) on 16 vCPUs.", "Our DFT code, r²SCAN+SOC single point with band energies, 2 runs (8 atoms, 98 k-points): 10 s (bands at 4 k-points) and 15 s (bands at 14 k-points) on 4 vCPUs (Intel Xeon).", "Gaussian-process model of a hybrid's correction to the bands, 3 runs: 1 to 2 s each on 4 vCPUs (AMD EPYC), summing to 4 s.", "Our DFT code, HSE06+SOC single point with band energies, 2 runs (8 atoms, 4×4×4 k-mesh, light settings): 33 s (bands at 18 k-points) and 68 s (bands at 23 k-points) on 16 vCPUs.", "BoltzTraP2, band interpolation and Boltzmann transport (8 atoms, 13 bands, 194 irreducible k-points): 8 s on 4 vCPUs (AMD EPYC).", "BoltzTraP2, band interpolation and search for valleys (8 atoms, 13 bands, 194 irreducible k-points): 2 s on 4 vCPUs (AMD EPYC).", "Together these used 36 vCPU-minutes."]}}